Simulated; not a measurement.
{"formula": "SnTe3O8", "space_group": "Ia-3", "property": "point defect", "of": {"defect": "interstitial O"}, "method": {"name": "r²SCAN supercell at one k-point, searched from several starting structures in PBEsol, relaxed in VASP, given its energies by single points in our DFT code, corrected for its size, and set against HSE06's band edges", "program": "VASP 6.6.1 for the supercells' structures, with our DFT code for their energies, our DFT code for the band edges and the permittivity, and pydefect 0.10.1 for the correction", "known_error": "This sort of defect wasn't checked systematically, but donors' levels deeper than 0.1 eV were 0.4 eV from measured ones on average, and anion vacancies' 0.6 eV; formation energies were 0.5 eV off for Schottky and Frenkel pairs, nearly all in halides, and a like calculation of neutral oxygen vacancies was 0.8 eV off. All those tests but the oxygen vacancies' had VASP's energies for the supercells, and not our DFT code's. The cells weren't relaxed again in our DFT code, which would usually change the energies only slightly."}, "notes": ["The remaining notes are on the crystal's structure and ground state.", "The gap in r²SCAN is typically 20 to 30% too narrow, by our tests."], "caution": "Some of these results are doubtful; see the notes after them.", "values": {"host_band_gap_eV": 4.65, "stable_charges": [2, 1, 0, -2], "transition_levels": [{"charges": "+2/+1", "above_valence_band_eV": 0.99, "below_conduction_band_eV": 3.66}, {"charges": "+1/0", "above_valence_band_eV": 1.22, "below_conduction_band_eV": 3.43}, {"charges": "0/-2", "above_valence_band_eV": 2.47, "below_conduction_band_eV": 2.18}], "formation_energy_with_fermi_level_at_valence_band_top_eV": {"+2": -0.1, "+1": 0.9, "0": 2.11, "-2": 7.06}, "formation_energy_with_fermi_level_in_mid_gap_eV": 2.11, "growth_for_these_energies": {"favours_the_defect": "most", "chemical_potentials_from_elements_at_0_K_eV": {"O": -1.1}, "in_equilibrium_with": ["O₂ gas at 1000 K and 1 bar"]}, "opposite_growth": {"chemical_potentials_from_elements_at_0_K_eV": {"O": -1.62}, "in_equilibrium_with": ["elemental Te", "solid SnO₂ from the Materials Project"], "adds_to_formation_energy_eV": 0.52}, "unpaired_electrons": {"+2": null, "+1": 1, "0": 0, "-2": 0}}, "structure": {"cell": {"a": 11.256}, "sites": [["Sn", "8a", 0, 0, 0], ["Te", "24d", 0.2024, 0, 0.25], ["O", "16c", 0.1662, 0.1662, 0.1662], ["O", "48e", 0.0674, 0.1391, 0.5966]], "relaxed_in": "r²SCAN", "starting_structure": "a measured one from the Crystallography Open Database"}, "ground_state": {"method": "r²SCAN", "program": "our DFT code", "energy_above_hull_meV_per_atom": 0, "magnetic_order": "none"}, "notes_on_the_results": {"notes": ["Charges from +2 to −2 were calculated, in a supercell of 48 atoms whose images lie 9.7 Å apart. There, at one mean-value k-point, away from Γ, VASP relaxed 18 defect structures with PBEsol, and then, with r²SCAN, the best at each charge that the defect held. A relaxation stops, often at its first step in the second functional, once it is predicted to gain under 4 meV more in the first or 8 meV in the second, and that gain is counted. One that runs out of steps may have up to 50 meV left. The size correction (after Kumagai and Oba) uses a static permittivity of 64.", "Aligned by the mean electrostatic potential, HSE06's valence-band top lies 0.57 eV below r²SCAN's, and its conduction-band bottom 0.26 eV above r²SCAN's, whose gap is 3.82 eV with the supercell's settings. These values leave out spin–orbit coupling, which narrows the ground state's gap by 0.05 eV. Unless it is said below, a deep level stays put while those edges move, so its depth changes by that edge's shift.", "The formation energies and levels are from single points in our DFT code with r²SCAN, at the same k-point, on the structures that VASP relaxed: the perfect cell's and the defect's at charges of +2, +1, 0, −1 and −2, and also as the trapped hole distorts it. The elements' energies are our DFT code's too, as the chemical potentials are. The structures, the spins, the orbitals that decide which states count and the relaxation that follows a capture are VASP's. So are r²SCAN's own gap and band edges above.", "The level (0/−2) takes more than one electron at once (negative U), and there the charge −1 lies 0.25 eV higher with its hole self-trapped (and its self-interaction taken out).", "At a charge of −2, it has 2 Te at 1.96 to 2.38 Å and 1 Sn at 2.19 Å, and one O atom has moved 0.9 Å away from it. At a charge of 0, it has 1 Te at 1.76 Å. At a charge of +1, with one unpaired electron and 60% of the atoms' spin on one O, it has 1 Te at 1.87 Å. At a charge of +2, it has 1 O at 1.47 Å.", "From its element at 0 K, whatever else that would form, it costs 1.10 eV less.", "The following capture's numbers are only for information, and aren't settled, since one of its two states is never stable. At a charge of −1 the defect can capture an electron from the conduction-band bottom, which frees 2.43 eV. The atoms then move, by 5.8 amu^½ Å in mass-weighted distance, and give 1.58 eV to phonons, so the emission peaks at 0.85 eV. Of that relaxation, 0.43 eV is the correction for the cell's size, mostly for the ions' polarisation beyond it. The motion and its forces are only those within the cell. By the forces that set off that motion, the phonons' mean energy is 56 meV, and so the Huang–Rhys factor is 28. That makes the band 0.70 eV wide at half its height in the cold, and 0.79 eV at 300 K. The two states' parabolas cross 0.11 eV up, which is the classical barrier to capture without light. Any error in HSE06's gap passes into these energies. This capture is at the level (−1/−2), 2.22 eV above the valence-band top and 2.43 eV below the conduction-band bottom. That isn't among the levels above, since the state at a charge of −1 misses being stable by 0.25 eV where it comes nearest. In that state the hole traps itself. It is shared by two O, which close from 2.42 to 2.14 Å and hold 46% and 44% of its orbital. Three other bonds of 2.32 to 2.38 Å, each between one O and one Te, shorten by between 0.15 and 0.24 Å.", "The spin isn't settled, since with two unpaired electrons the charge of +2 lies only about 0.02 eV higher than with none.", "With the Fermi level at the valence-band top, the formation energy is 4.84 eV at a charge of −1. By these runs that charge is never stable.", "O₂ is taken as no richer than at 1000 K and 1 bar, and all else is at 0 K. With the Fermi level less than 0.05 eV above the valence-band top, or less than 1.12 eV below the conduction-band bottom, its energy is below zero, so it would form until it had pushed the Fermi level back.", "The charge +1 is stable by only 0.11 eV, which is within this method's error, so it may not be stable at all. Each charge's spin was chosen at a k-point that splits degenerate levels, and in PBEsol unless another came close there, so a higher one may be the true one. Only its likeliest places were calculated, so a lower one may have been missed. Only the nearest neighbours are listed, so longer bonds may be left out. HSE06 often makes so wide a gap too narrow, by a few tenths of an eV or, in the widest, by over 2 eV, so levels may lie further from one edge or both than is given, and one just inside the true gap may be missed. The edges' error also passes into the formation energies of charged states, and of those with a shallow or localised carrier."]}, "run_times": {"this_property": ["Our DFT code, r²SCAN single point (48 atoms, 3×3×3 k-mesh): 22 s on 4 vCPUs (Intel Xeon).", "Our DFT code, HSE06 single point (48 atoms, 2×2×2 k-mesh): 2.0 min on 16 vCPUs (Intel Xeon).", "Our DFT code, r²SCAN single point with band energies (48 atoms, 3×3×3 k-mesh, bands at 4 k-points): 21 s on 16 vCPUs (AMD EPYC).", "Our DFT code, r²SCAN DFPT Γ-point phonons, permittivity and Born charges with their ground state (48 atoms, 3×3×3 k-mesh, further k-points of its own for the field's response): 3.2 min on 16 vCPUs (AMD EPYC).", "pydefect, finite-size charge corrections, 24 runs: 2 to 3 s each on 4 vCPUs (AMD EPYC), summing to 58 s.", "Our DFT code, r²SCAN single point, 7 runs (1 k-point): from 24 s (48 atoms) to 2.4 min (49 atoms, spin-polarised, charged cell) on 4 vCPUs (Intel Xeon), summing to 7.5 min.", "Our DFT code, r²SCAN single point with band energies (48 atoms, 3×3×3 k-mesh, bands at 11 k-points): 74 s on 4 vCPUs (Intel Xeon).", "Its runs, timed or not, include those on the perfect crystal, and any on an element, but not those behind its hull of competing phases."]}}